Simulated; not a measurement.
{"what": "The passage of one W atom through monolayer 1H-WS₂ with a vacancy of one W and three of its S neighbours (cut from the upper face).", "series": ["Metals through monolayer 1H-WS₂ with a vacancy of one W and three of its S neighbours (cut from the upper face) (the metal changes)", "W through openings in monolayer 1H-WS₂ (the opening changes)"], "method": "Plane-wave PAW DFT in our DFT code, with a smooth cutoff about 330 eV, Gaussian smearing of 0.01 eV, a dipole correction and a search for lower electronic states at each minimum and top. Structures, and every value that names no other method, are from r²SCAN+rVV10 on Γ alone, at its own lattice constant. The values of HSE06+rVV10, rev-vdW-DF2, RPBE are single points at those structures, and not their own minima or saddles. HSE06's rVV10 has our DFT code's own fitted damping. RPBE has no dispersion. Each value under energies includes the change that r²SCAN+rVV10 gave on a Γ-centred 3×3 k-mesh. The periodic cell is neutral, with one guest, and the sheet free-standing, with no substrate, metal film or field. Energies are static, with no zero-point or thermal terms, and with collinear spin and no spin–orbit coupling.", "search": "The learned potential PET-MAD-S 1.6 proposed the structures: it dropped the atom on up to ten spots of each face (or of one, where they're alike) and put it at 16 random places in the sheet, all within 2.4 Å of the defect's middle, and relaxed 12 ways through, of which 1 had its minima relaxed in DFT. The minima and tops given here were then relaxed in r²SCAN+rVV10, with every atom free and the cell fixed, the tops by a climbing elastic band. The atom was also dropped into the widest channel in r²SCAN+rVV10 itself. The path is the lowest over all those hops, which may be joined through copies by symmetry. Hops that looked far lower than the highest weren't climbed. No path was tried on which the atom stays behind in place of one of the sheet's, so a lower route may exist.", "lab_check": "The barriers are unchecked, as we found no measured one for a metal's passage through a known opening. Against related measurements, mostly on supported sheets or bulk crystals, r²SCAN+rVV10 missed two of our marks. Taking a top under the free atom's energy plus 0.3 eV as passable, it gave 4 of 5 reported outcomes (3 of them inferred with DFT's help), but not the only one that was blocked, Au at bilayer silica. For K on graphene it gave a binding 46% (0.46 eV) stronger, and a height just over 7% lower, than those on graphite, against marks of 25% and 7%. It met our marks on 6 bond lengths in graphene's holes (1.2% off on average; 4 are EXAFS fits of N-doped carbon powders) and on adatoms' sites and magnetism (5 of 6 right, but not Co's site).", "known_errors": "The search can miss a lower path or minimum. A second one, with other random starts and twice the effort, moved 5 of 58 random cases' barriers by over 0.1 eV: one down by 0.4 eV (53%), and four up by 8 to 14%. Another learned potential led DFT to a barrier over 0.1 eV lower in 2 of 27 (by 4 to 5%), and to such a deeper minimum in 1 of 28 (by 7% of its binding). Cells about twice as large moved 10 barriers by 0.05 eV on average (1.5% of their mean, but 45% of the smallest), and their binding energies by up to 7%, though the cases that depend most on the k-mesh weren't among them. In 4 cases VASP, on the same structures, differed by up to 0.02 eV in the barrier (at most 8%) and up to 0.13 eV in the binding energy (29% of that one).", "definitions": "A minimum counts if the guest has pulled none of the sheet's atoms from its place and lies within 3.2 Å of the defect's axis, or else only where no other was found. A landing is the lowest such one that an atom dropped from that side relaxed into, which can lie within the sheet, or at which the proposed paths stopped at over 2.1 Å from the middle on that side, if the way from there has the same top. A barrier is the path's top over that landing, so it leaves out the energy to get away again afterwards. The binding energy is the free atom's and the empty sheet's, less that of the deepest minimum that counts, which needn't lie on the path. A height is over the sheet's middle plane, as that lies about the atom. The solid metal is bcc W.", "doubts": ["Some of these results are doubtful; see the notes after them."], "empty_sheet": {"cell": "W26S51", "unstrained_lattice_constant_A": 3.17, "faces_are_alike": false, "widest_straight_channel_radius_to_the_nuclei_A": 1.7, "cell_moment_muB": {"r²SCAN+rVV10": 0.0, "HSE06+rVV10": 0.0, "rev-vdW-DF2": 0.0, "RPBE": 0.0}, "highest_filled_and_lowest_empty_level_from_the_upper_vacuum_eV": {"r²SCAN+rVV10": [-5.67, -4.69], "HSE06+rVV10": [-5.92, -4.55]}, "about": "This is the lowest form that was found from starts near the plain cut. One whose atoms have hopped to other sites could be lower.", "largest_move_as_the_opening_relaxed_A": 2.45, "rebuilt": "Its lowest form that was found, which is used here, has moved one S from a height of -1.6 to 0.8 Å."}, "free_atom_moment_muB": {"r²SCAN+rVV10": 6.0, "HSE06+rVV10": 6.0, "rev-vdW-DF2": 6.0, "RPBE": 6.0}, "outcome": "A negative barrier means that those single points put the top's structure under the landing's, so that they show no barrier at that structure. In r²SCAN+rVV10 the cell's moment is 2 μB at the upper landing and 0 at the top, so the barrier assumes that the spin changes freely on the way. In r²SCAN+rVV10 the opening holds the atom 7.9 eV more tightly than the perfect sheet does, so getting away costs more than passing.", "energies": {"barrier_from_above_eV": {"r²SCAN+rVV10": 0.01, "HSE06+rVV10": 0.01, "rev-vdW-DF2": -0.11, "RPBE": -0.08}, "barrier_from_below_eV": {"r²SCAN+rVV10": 0.97, "HSE06+rVV10": 1.02, "rev-vdW-DF2": 0.97, "RPBE": 0.92}, "binding_energy_eV": {"r²SCAN+rVV10": 9.37, "HSE06+rVV10": 9.58, "rev-vdW-DF2": 9.86, "RPBE": 8.83}, "top_over_the_free_atom_eV": {"r²SCAN+rVV10": -8.39, "HSE06+rVV10": -8.55, "rev-vdW-DF2": -8.89, "RPBE": -7.91}, "deepest_minimum_over_the_solid_metal_eV": {"r²SCAN+rVV10": -1.01}, "top_over_the_solid_metal_eV": {"r²SCAN+rVV10": -0.03}, "deepest_minimum_over_an_adatom_on_the_perfect_sheet_eV": {"r²SCAN+rVV10": -7.94, "HSE06+rVV10": -8.22, "rev-vdW-DF2": -8.24, "RPBE": -8.02}, "top_over_an_adatom_on_the_perfect_sheet_eV": {"r²SCAN+rVV10": -6.97, "HSE06+rVV10": -7.2, "rev-vdW-DF2": -7.27, "RPBE": -7.1}}, "agreement": {"barrier_from_above": "The 4 functionals span 0.12 eV, and differ in sign.", "binding_energy": "The 4 functionals span 1.03 eV (11% of r²SCAN+rVV10's value), and agree on the sign.", "top_over_the_free_atom": "The 4 functionals span 0.98 eV (12% of r²SCAN+rVV10's value), and agree on the sign."}, "landing_from_above": {"height_A": 0.09, "nearest_neighbours_A": {"S": [2.36, 2.36, 2.39, 2.4], "W": [2.75, 2.75, 3.18, 3.18]}, "guest_hirshfeld_moment_muB": 0.2, "guest_bader_charge_e": 1.11, "sheet_bonds_opened": ["S–W from 2.51 to 3.46 Å"], "largest_move_of_a_sheet_atom_A": 1.03, "cell_moment_muB": {"r²SCAN+rVV10": 2.0, "HSE06+rVV10": 2.0, "rev-vdW-DF2": 1.11, "RPBE": 2.0}, "highest_filled_and_lowest_empty_level_from_the_upper_vacuum_eV": {"r²SCAN+rVV10": [-5.48, -5.2], "HSE06+rVV10": [-5.75, -5.03]}}, "landing_from_below": {"height_A": -0.15, "nearest_neighbours_A": {"S": [2.34, 2.34, 2.35], "W": [2.98, 2.98, 3.08, 3.09, 3.09, 3.09]}, "guest_hirshfeld_moment_muB": 0.0, "guest_bader_charge_e": 0.9, "largest_move_of_a_sheet_atom_A": 0.74, "cell_moment_muB": {"r²SCAN+rVV10": 0.0, "HSE06+rVV10": 0.0, "rev-vdW-DF2": 0.0, "RPBE": 0.0}, "highest_filled_and_lowest_empty_level_from_the_upper_vacuum_eV": {"r²SCAN+rVV10": [-5.87, -4.91], "HSE06+rVV10": [-6.13, -4.77]}}, "top_of_the_path": {"height_A": 0.07, "nearest_neighbours_A": {"S": [2.36, 2.36, 2.38, 2.41], "W": [2.77, 2.77, 3.17, 3.17]}, "guest_hirshfeld_moment_muB": 0.0, "guest_bader_charge_e": 1.11, "sheet_bonds_opened": ["S–W from 2.51 to 3.51 Å"], "largest_move_of_a_sheet_atom_A": 1.08, "cell_moment_muB": {"r²SCAN+rVV10": 0.0, "HSE06+rVV10": 2.0, "rev-vdW-DF2": 0.0, "RPBE": 0.0}, "about_the_moments": "On the finer k-mesh r²SCAN+rVV10 gives the cell 2.0 μB, so these moments, and the splitting of any levels, come partly from the coarser one.", "highest_filled_and_lowest_empty_level_from_the_upper_vacuum_eV": {"r²SCAN+rVV10": [-5.51, -5.28], "HSE06+rVV10": [-5.71, -5.12]}, "energy_of_bending_the_sheet_alone_eV": 2.11}, "path": {"about": "From above to below, in r²SCAN+rVV10, without the finer mesh. Energies count from the landing from above, and the images' include the smearing's entropy.", "steps": [{"minimum_eV": 0.0, "height_A": 0.09, "nearest_neighbours_A": {"S": [2.36, 2.36, 2.39, 2.4], "W": [2.75, 2.75, 3.18, 3.18]}}, {"hop": "climbed", "top_eV": 0.01, "images_height_A": [0.09, 0.07, 0.01, -0.08, -0.15], "images_eV": [0.0, 0.01, -0.26, -0.53, -0.94], "images_cell_moment_muB": [2.0, 0.0, 0.0, 0.0, 0.0]}, {"minimum_eV": -0.94, "height_A": -0.15, "nearest_neighbours_A": {"S": [2.34, 2.34, 2.35], "W": [2.98, 2.98, 3.08, 3.09, 3.09, 3.09]}}], "crosses_this_far_from_the_axis_A": 0.3}, "structures": {"about": "Cartesian positions in Å, from r²SCAN+rVV10, of the guest and of 24 of the sheet's atoms about its way.", "cell": [[14.265, 8.236, 0.0], [-14.265, 8.236, 0.0], [0.0, 0.0, 17.0]], "empty": ["W 3.17 0.02 -0.01", "S -2.96 1.71 1.44", "S -3.17 1.83 -1.69", "S 1.16 -0.67 0.84", "W -1.57 2.78 -0.19", "S 0.06 1.61 -1.25", "S -1.55 4.51 1.47", "S -1.60 4.61 -1.67", "W 1.62 2.80 -0.10", "S 3.09 1.85 1.53", "S 3.17 1.78 -1.62", "S 1.56 4.56 1.51", "S 1.63 4.58 -1.64", "W -1.62 -2.80 -0.10", "S -0.05 -3.60 1.53", "S 0.05 -3.64 -1.62", "W 1.57 -2.75 -0.01", "S 3.10 -3.64 1.56", "S -3.17 -3.63 1.51", "S -3.15 -3.70 -1.64", "S -4.68 -0.91 1.47", "S -4.79 -0.91 -1.67", "W -3.19 -0.04 -0.19", "S -1.36 -0.86 -1.25"], "landing_from_above": ["W -0.42 0.24 0.08", "W 3.08 0.02 0.04", "S -2.07 1.20 1.54", "S -3.15 1.82 -1.61", "S 1.29 -0.74 1.43", "W -1.45 2.78 -0.18", "S 0.05 1.74 -1.69", "S -1.53 4.49 1.46", "S -1.59 4.62 -1.71", "W 1.54 2.74 -0.12", "S 3.06 1.87 1.53", "S 3.13 1.76 -1.60", "S 1.53 4.53 1.47", "S 1.61 4.57 -1.66", "W -1.60 -2.71 -0.12", "S -0.09 -3.59 1.53", "S 0.04 -3.59 -1.60", "W 1.52 -2.68 0.04", "S 3.07 -3.62 1.60", "S -3.16 -3.59 1.47", "S -3.16 -3.68 -1.66", "S -4.66 -0.92 1.46", "S -4.79 -0.93 -1.71", "W -3.13 -0.14 -0.18", "S -1.48 -0.91 -1.69"], "landing_from_below": ["W -0.05 0.03 -0.15", "W 3.03 -0.01 0.02", "S -2.95 1.70 1.45", "S -3.14 1.81 -1.68", "S 1.35 -0.78 1.55", "W -1.48 2.65 -0.17", "S 0.08 1.74 -1.75", "S -1.53 4.45 1.46", "S -1.59 4.54 -1.66", "W 1.51 2.69 -0.11", "S 3.07 1.83 1.52", "S 3.13 1.78 -1.59", "S 1.53 4.50 1.48", "S 1.60 4.54 -1.64", "W -1.57 -2.66 -0.11", "S -0.05 -3.58 1.52", "S 0.03 -3.60 -1.59", "W 1.52 -2.62 0.02", "S 3.08 -3.61 1.57", "S -3.13 -3.58 1.48", "S -3.13 -3.66 -1.64", "S -4.61 -0.90 1.46", "S -4.72 -0.90 -1.66", "W -3.03 -0.04 -0.17", "S -1.46 -0.94 -1.75"], "top_of_the_path": ["W -0.38 0.22 0.07", "W 3.07 0.02 0.04", "S -2.03 1.17 1.54", "S -3.15 1.82 -1.61", "S 1.29 -0.75 1.47", "W -1.44 2.76 -0.18", "S 0.05 1.73 -1.69", "S -1.53 4.49 1.46", "S -1.59 4.61 -1.71", "W 1.54 2.74 -0.12", "S 3.06 1.87 1.53", "S 3.13 1.76 -1.60", "S 1.53 4.53 1.47", "S 1.61 4.57 -1.66", "W -1.60 -2.70 -0.12", "S -0.09 -3.58 1.53", "S 0.04 -3.59 -1.60", "W 1.52 -2.66 0.04", "S 3.07 -3.61 1.60", "S -3.16 -3.59 1.47", "S -3.16 -3.68 -1.66", "S -4.65 -0.92 1.46", "S -4.79 -0.92 -1.71", "W -3.11 -0.13 -0.18", "S -1.47 -0.91 -1.69"]}, "notes_on_the_results": {"doubts": ["The top is a crossing of two electronic states, and not a smooth saddle. Other functionals would put that crossing elsewhere, so their single points there are probably too low."]}, "run_times": ["relaxation with r²SCAN+rVV10 in our DFT code (3 atoms): 5 s on 8 vCPUs (AMD EPYC).", "starting structures, relaxed by the learned potential PET-MAD-S 1.6 (77 atoms): 60 s on 4 vCPUs (AMD EPYC).", "r²SCAN+rVV10 relaxations in our DFT code, with searches for lower electronic states, 33 runs (77 to 78 atoms): 67 to 607 s each on 16 vCPUs (AMD EPYC, Intel Xeon).", "a search for resting places and paths, by the learned potential PET-MAD-S 1.6 (78 atoms): 731 s on 8 vCPUs (Intel Xeon).", "r²SCAN+rVV10 climbing elastic band in our DFT code, with a search for lower electronic states at its top, 3 runs (78 atoms): 683 to 1,028 s each on 16 vCPUs (AMD EPYC, Intel Xeon).", "single points in our DFT code, with searches for lower electronic states, by r²SCAN+rVV10, rev-vdW-DF2, RPBE, 5 runs (1 to 78 atoms): 25 to 1,172 s each on 16 vCPUs (AMD EPYC).", "HSE06+rVV10 single point in our DFT code, started from r²SCAN+rVV10's, with searches for lower electronic states, 5 runs (1 to 78 atoms): 11 to 41 s each on one H200.", "single points in our DFT code, with searches for lower electronic states, by r²SCAN+rVV10 (77 atoms): 85 s on 16 vCPUs (AMD EPYC).", "r²SCAN+rVV10 relaxation of the solid metal in our DFT code (1 atoms): 11 s on 8 vCPUs (AMD EPYC)."]}